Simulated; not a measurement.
{"formula": "KTeF5", "space_group": "Pbcm", "property": "dielectric response", "method": {"name": "r²SCAN perturbation theory, at 0 K", "program": "dft", "known_error": "In our tests against measurements, in r²SCAN, electronic permittivities of main-group and closed-shell compounds were typically 4% too high (65 crystals), and static ones under 20 were 4% off (85, mostly measured at room temperature)."}, "notes": ["The indices and the reflectance, at normal incidence, hold well below the gap and above the vibrations, and the polarisability is by Clausius and Mossotti's relation. A single permittivity is a mean over directions, and the single index and the reflectance follow from the mean electronic permittivity. The principal indices are listed lowest first, and the birefringence is their spread.", "Tensors have x along a and y in the plane of a and b, and a Born tensor is that of the atom at its site's listed position, with a row for each direction of the field. An element's sites are numbered in the structure's order.", "The listed frequencies are harmonic, at Γ and transverse, with each degenerate set given once. Stability away from Γ wasn't calculated.", "The values leave out spin–orbit coupling.", "The remaining notes are on the crystal's structure and ground state.", "The gap of a halide in r²SCAN is typically 25 to 35% too narrow, by our tests."], "values": {"static_permittivity": 4.41, "electronic_permittivity": 2.11, "ionic_permittivity": 2.3, "refractive_index": 1.45, "principal_refractive_indices": [1.442, 1.445, 1.471], "birefringence": 0.029, "reflectance_below_the_gap": 0.034, "electronic_polarisability_Å3_per_formula_unit": 7.82, "static_permittivity_tensor": [[4.11, 0, 0], [0, 3.98, 0], [0, 0, 5.15]], "electronic_permittivity_tensor": [[2.09, 0, 0], [0, 2.08, 0], [0, 0, 2.16]], "born_charges_e": [{"site": "K", "mean": 1.25, "tensor": [[1.16, 0, 0], [0, 1.16, -0.05], [0, -0.02, 1.41]]}, {"site": "Te", "mean": 3.71, "tensor": [[3.61, 0.55, 0], [0.71, 3.52, 0], [0, 0, 4.0]]}, {"site": "F1", "mean": -0.84, "tensor": [[-0.98, 0.36, 0], [0.32, -0.93, 0], [0, 0, -0.63]]}, {"site": "F2", "mean": -1.03, "tensor": [[-1.11, 0.14, -0.55], [0.37, -0.79, 0.43], [-0.64, 0.23, -1.2]]}, {"site": "F3", "mean": -1.03, "tensor": [[-0.79, 0.35, -0.38], [0.18, -1.09, 0.56], [-0.23, 0.62, -1.2]]}], "infrared_active_frequencies_cm-1": [44, 49, 52, 68, 78, 82, 124, 128, 130, 141, 149, 153, 156, 192, 224, 232, 244, 288, 292, 339, 347, 357, 455, 470, 479, 498, 505, 506, 607, 622], "permittivity_that_each_adds": [0.0, 0.01, 0.0, 0.0, 0.0, 0.02, 0.0, 0.26, 0.21, 0.66, 0.05, 0.04, 0.07, 0.01, 0.0, 0.0, 0.0, 0.09, 0.17, 0.05, 0.01, 0.06, 0.16, 0.0, 0.26, 0.08, 0.0, 0.07, 0.02, 0.01], "other_optical_frequencies_cm-1": [27, 31, 36, 46, 48, 63, 65, 67, 69, 70, 71, 72, 77, 78, 94, 120, 121, 122, 128, 138, 139, 151, 156, 157, 185, 191, 195, 222, 222, 225, 235, 240, 287, 291, 341, 349, 358, 361, 366, 470, 470, 470, 482, 482, 496, 499, 504, 506, 568, 608, 619], "highest_polar_longitudinal_frequency_cm-1": 630}, "structure": {"cell": {"a": 4.665, "b": 9.184, "c": 11.32}, "sites": [["K", "4c", 0.0071, 0.25, 0], ["Te", "4d", 0.3809, 0.0609, 0.25], ["F", "4d", 0.0968, 0.2089, 0.25], ["F", "8e", 0.1161, 0.512, 0.6268], ["F", "8e", 0.4717, 0.693, 0.1259]], "relaxed_in": "r²SCAN", "starting_structure": "a measured one from the Crystallography Open Database"}, "ground_state": {"method": "r²SCAN", "program": "dft", "energy_above_hull_meV_per_atom": 0, "magnetic_order": "none"}, "notes_on_the_results": {"notes": ["Of the 2.30 that the ions add to the mean permittivity, 0.66 comes from the vibration at 141 cm⁻¹ (kinetic energy 80% K and 18% F), 0.26 from that at 128 cm⁻¹ (74% K and 17% F) and 0.26 from that at 479 cm⁻¹ (78% F and 21% Te). The polar vibrations' mean frequency, weighted by what each adds and taken over inverse squares, is 174 cm⁻¹. That leaves out those under 128 cm⁻¹, which together add only 0.03.", "The lowest optical vibration's kinetic energy is 44% F, 44% Te and 12% K, and the highest one's 86% F and 14% Te.", "The structure's symmetry forbids piezoelectricity."]}, "run_times": {"this_property": ["r²SCAN DFPT Γ-point phonons, permittivity and Born charges with their ground state (28 atoms, 24 k-points, further k-points of its own for the field's response): 55 s on 16 vCPUs (AMD EPYC)."]}}